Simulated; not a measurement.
{"formula": "C8H20AuClN4O2", "space_group": "C2/c", "property": "Bader charges", "method": {"name": "r²SCAN+rVV10, with Bader's analysis of the density", "program": "our DFT code", "known_error": "In our tests on over 100 crystals, our DFT code's and VASP's mean charges of an element differed by 0.01 e in the median, and by about 0.3 e at most, in perchlorates, where our DFT code's match a calculation with all the electrons."}, "notes": ["Sites are numbered by element in the order of the structure's list, and are given only where an element's atoms differ by 0.05 e or more.", "A Bader charge is not an oxidation state: in a salt it's usually smaller, and in an alloy it also counts how the atoms share the space.", "Our own script averages the atoms' charges, and gives any maximum of the density on a bond between two like atoms of a non-metal or metalloid to those atoms.", "The values leave out spin–orbit coupling.", "The remaining notes are on the crystal's structure and ground state.", "In a crystal of molecules, the gap in r²SCAN+rVV10 was typically 35 to 45% narrower than by G₀W₀ in our tests."], "structure": {"cell": {"a": 12.47, "b": 6.729, "c": 15.918, "beta": 108.31}, "sites": [["N", "8f", 0.113, 0.3479, 0.453], ["N", "8f", 0.1207, 0.3555, 0.597], ["H", "8f", 0.0202, 0.2028, 0.6582], ["H", "8f", 0.0779, 0.2896, 0.3915], ["H", "8f", 0.0942, 0.41, 0.7171], ["H", "8f", 0.1256, 0.0056, 0.8031], ["H", "8f", 0.1307, 0.3471, 0.9847], ["H", "8f", 0.1768, 0.4707, 0.6081], ["H", "8f", 0.1742, 0.4219, 0.8938], ["H", "8f", 0.1938, 0.0098, 0.6894], ["H", "8f", 0.2222, 0.2824, 0.2618], ["H", "8f", 0.26, 0.4777, 1.0032], ["Au", "4a", 0, 0, 0], ["C", "8f", 0.0855, 0.2642, 0.5191], ["C", "8f", 0.1007, 0.2822, 0.6765], ["C", "8f", 0.1729, 0.4651, 0.9594], ["C", "8f", 0.1961, 0.1459, 0.7282], ["O", "8f", 0.1878, 0.1011, 0.8132], ["Cl", "4e", 0, 0.2119, 0.25]], "relaxed_in": "r²SCAN+rVV10", "starting_structure": "a measured one from the Crystallography Open Database"}, "values": {"mean_charges_e": {"N": -1.32, "H": 0.19, "Au": 0.13, "C": 0.57, "O": -1.18, "Cl": -0.75}, "charges_of_unlike_sites_e": {"H1": 0.04, "H2": 0.47, "H3": 0.05, "H4": 0.59, "H5": 0.04, "H6": 0.48, "H7": 0.07, "H8": 0.02, "H9": 0.05, "H10": 0.04, "C1": 1.08, "C2": 0.37, "C3": 0.31, "C4": 0.51}, "mean_basin_volumes_Å3": {"N": 13.6, "H": 5.1, "Au": 31.8, "C": 7.8, "O": 16.1, "Cl": 32.8}}, "ground_state": {"method": "r²SCAN+rVV10", "program": "our DFT code", "energy_above_hull_meV_per_atom": 162, "magnetic_order": "none"}, "run_times": {"this_property": ["Our DFT code, r²SCAN+rVV10 single point with Bader charges (72 atoms, 72 k-points): 68 s on 16 vCPUs (Intel Xeon)."]}}